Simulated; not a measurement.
{"film": "amorphous InGaZnO₄", "guest": "Li", "method": "Plane-wave PAW DFT in our DFT code, at Γ, in fixed periodic cells with one added atom of the guest. Many starts were proposed by a learned potential, and r²SCAN found every structure here, with a cutoff of 330 eV, coarse grids and a held total spin. Energies are single points at those structures, with a free spin and the program's search for lower electronic states, in r²SCAN, r²SCAN+rVV10 and PBEsol at 570 eV, and in HSE06 and DD-PBE0 at 510 eV. (The cutoffs are smooth, and the program's warnings quote their upper ends, 10% higher.) Another method may prefer another site, spin or path than r²SCAN's. DD-PBE0 is PBE0 with 1/ε∞ of exact exchange, here 0.25. A full shell with a wide gap was tested for a magnetic state only in r²SCAN. There is no spin–orbit coupling, and no thermal or zero-point term. A cell's highest filled and lowest empty Kohn–Sham levels are given where they lie at the guest, shifted for its images, which can put them outside the gap.", "cells": "The film is modelled by 6 periodic cells, with no surface, which were chosen from 8 for a low energy and a wide gap. First the learned potential PET-MAD-S 1.6 quenched them from the melt at a median rate of about 60 K/ps, with springs to keep hot anions from pairing. r²SCAN, in an earlier build of our DFT code, then aged each by keeping whichever of over 100 local disturbances lowered it, and r²SCAN+rVV10 relaxed it to zero stress. This record uses 3 of them.", "check_against_measurements": "We found no measured energy of solution or charge level to check these against. Ten ions' bonds in silica, two silicate glasses and As₂Se₃ were a mean of 3.7% from those in X-ray absorption, and mostly too long, which missed our mark of 3%. The measured ions have compensating charges nearby, which these lack, and six are in a glass of another composition.", "known_errors": "Cells scatter by a median 0.14 eV, and in 10 trials another seed's first search moved the stablest energy by a mean of 0.15 eV (each about 6% of a typical one), and at worst by 0.65 eV. In cells four times as large, 9 energies at charge +1 moved by a mean of 0.02 eV (about 1%), 16 at +2 by 0.10 eV (2%), and 10 at higher charges by 0.25 eV (5%), and at worst by 0.53 eV. About a tenth of charged sites have a potential that is centred away from the guest, and can be further off. VASP's r²SCAN, at the same structures, differed from 21 energies of solution by a mean of 0.04 eV (1.5%). A search twice as hard found a site over 0.1 eV lower for 16 of 81 charges, and ended that much higher for 3. Real films have rarer and deeper sites, and other defects, than a few small cells do, and their density may differ.", "film_alone": {"atoms_in_a_cell": {"Ga": 15, "In": 15, "O": 60, "Zn": 15}, "density_g_per_cm3": 6.12, "r²SCAN_permittivity_at_Γ_as_a_median_of_three_cells": {"static": 12.6, "optical": 3.97}, "gap_at_Γ_eV": {"r²SCAN": 1.51, "r²SCAN+rVV10": 1.47, "PBEsol": 0.96, "HSE06": 2.66, "DD-PBE0": 3.38}}, "definitions": "An energy of solution is that of moving one atom from its own crystal (bcc Li, relaxed in each semilocal method on a dense mesh), or from the vacuum, to the lowest site found in a cell. Any electrons go to or from the middle of that method's gap. A real contact sets another Fermi level, and each eV higher adds the charge × 1 eV, so a negative energy needn't mean that the metal dissolves. A charge is the whole cell's, and needn't be the guest's oxidation state. Its images are corrected by Kumagai and Oba's scheme. Charges from 0 to +1 were tried. A learned potential relaxed over 100 starts in a cell, in its voids and its bonds, and at each charge r²SCAN relaxed the lowest few and some others. The guest replaces no atom, so a slow reaction with the film could end lower. A charge has values only if r²SCAN leaves no loose electron, hole or spin in the film in at least half of the cells, though the film's own bonds may take up or give a pair of electrons. A level under 0 or over the gap lies in a band. Two of the film's atoms count as bonded up to 0.33 Å over their covalent radii's sum, unless both are Si, Ge, B or P and they share two or more N, O or C neighbours. A bond is listed as broken or made only if their distance also changes by over 0.5 Å, and a metal's contacts with metals, Si or Ge aren't listed.", "stablest_charge_at_mid-gap": {"r²SCAN": "+1", "r²SCAN+rVV10": "+1", "PBEsol": "+1", "HSE06": "+1", "DD-PBE0": "+1"}, "its_mean_energy_of_solution_eV": {"from_its_crystal": {"r²SCAN": -3.46, "r²SCAN+rVV10": -3.55, "PBEsol": -3.44}, "from_the_free_atom": {"r²SCAN": -5.04, "r²SCAN+rVV10": -5.17, "PBEsol": -5.12, "HSE06": -5.21, "DD-PBE0": -5.25}}, "references'_moments_μB": {"the_free_atom": 1.0}, "methods_agree_on": {"the_sign_from_its_crystal": true, "the_sign_from_the_free_atom": true}, "by_charge": {"+1": {"mean_from_its_crystal_eV": {"r²SCAN": -3.46, "r²SCAN+rVV10": -3.55, "PBEsol": -3.44}, "mean_from_the_free_atom_eV": {"r²SCAN": -5.04, "r²SCAN+rVV10": -5.17, "PBEsol": -5.12, "HSE06": -5.21, "DD-PBE0": -5.25}, "r²SCAN_lowest_sites": {"cell 1": {"from_its_crystal_eV": -3.48, "charge_correction_in_that_eV": 0.13, "film's_bonds_changed": "none", "neighbours_Å": "O 1.90, O 1.93, O 1.96, O 2.11", "guest's_Bader_charge_e": 0.89, "cell's_moment_μB": 0, "atoms_within_3.6_Å_of_the_guest_xyz": "O 0.71 0.47 1.69; O -1.43 1.28 0.23; O 0.78 -0.04 -1.80; O 0.83 -1.94 -0.08; Ga -0.69 -1.10 -2.23; Zn 1.42 -1.31 1.72; Ga -1.00 1.17 2.13; O -2.18 -1.16 -1.04; In 2.50 -1.39 -1.34; In 1.01 1.96 -2.34; O 2.01 2.53 -0.43; O -1.77 -1.96 1.98; In 1.60 2.49 1.71; In -3.33 0.71 -0.47; Zn -1.41 3.16 -0.53; Ga -2.72 -2.24 0.43; Ga -0.05 -3.49 -0.68"}, "cell 2": {"from_its_crystal_eV": -3.64, "charge_correction_in_that_eV": 0.14, "film's_bonds_changed": "none", "neighbours_Å": "O 1.85, O 1.86, O 1.91", "guest's_Bader_charge_e": 0.89, "cell's_moment_μB": 0, "atoms_within_3.6_Å_of_the_guest_xyz": "O -1.75 -0.40 -0.46; O 1.06 0.70 -1.37; O 1.19 0.52 1.40; O -0.66 -2.01 1.65; Zn 1.22 -1.35 2.24; In 2.76 0.95 0.09; Zn 0.24 2.48 -1.52; O -1.29 2.63 -0.28; In -2.66 1.08 0.75; Ga 0.92 -0.22 -2.92; Ga -2.29 -1.95 0.66; Ga 0.31 1.54 2.67; O -1.50 1.20 2.47; O 2.03 -2.46 0.72; Ga -2.28 -1.08 -2.17; In 0.17 -3.44 0.37; O -0.65 -1.16 -3.23; O -1.89 -2.86 -0.95"}, "cell 3": {"from_its_crystal_eV": -3.27, "charge_correction_in_that_eV": 0.09, "film's_bonds_changed": {"broken": {"Ga–O": 1}}, "neighbours_Å": "O 1.93, O 2.03, O 2.08, O 2.47", "guest's_Bader_charge_e": 0.91, "cell's_moment_μB": 0, "atoms_within_3.6_Å_of_the_guest_xyz": "O 0.34 1.79 -0.63; O 1.64 -0.68 -0.99; O -1.46 -1.41 0.45; O 1.45 -0.74 1.86; O -0.53 1.14 2.39; Ga 2.05 -1.75 0.42; Zn 2.21 1.82 -0.14; In -0.30 2.84 1.11; In -1.76 -0.56 2.50; Zn 0.30 1.79 -2.57; Ga -0.80 -3.07 0.08; O -2.99 0.35 1.03; O 0.07 -0.08 -3.23; O 1.83 2.09 1.78; Zn -1.43 -1.24 -2.72; Ga 1.64 -1.00 -2.78; O 1.01 -3.28 0.45; Ga 1.32 0.94 3.13; Ga -3.40 -1.09 -0.12"}}}}, "charges_with_no_value": {"0": "In r²SCAN an electron lies in the film, away from the guest, in most or all of the cells."}, "run_times": ["the guest's starting places, by geometry alone, 3 runs: 5 s each on 4 vCPUs (AMD EPYC).", "relaxations with a learned potential, and not DFT, 12 runs (106 atoms): 6 to 19 s each on one shared H100.", "relaxations at each charge, in r²SCAN at the searches' cutoff, in our DFT code, 3 runs (106 atoms): 272 to 426 s each on 8 vCPUs (AMD EPYC).", "single points in r²SCAN, then r²SCAN+rVV10, then PBEsol, with the search for lower states, in our DFT code, 6 runs (105 to 106 atoms): 70 to 121 s each on 8 vCPUs (AMD EPYC, Intel Xeon).", "single points in HSE06, then DD-PBE0, with the search for lower states, in our DFT code, 6 runs (105 to 106 atoms): 15 to 43 s each on one H200.", "relaxations of the film with the guest taken out, in r²SCAN at the searches' cutoff, in our DFT code, 3 runs (105 atoms): 48 to 88 s each on 4 vCPUs (AMD EPYC).", "the free atom in r²SCAN, in our DFT code (1 atoms): 29 s on 8 vCPUs (AMD EPYC).", "the free atom in r²SCAN+rVV10, in our DFT code (1 atoms): 35 s on 8 vCPUs (AMD EPYC).", "the free atom in PBEsol, in our DFT code (1 atoms): 17 s on 8 vCPUs (AMD EPYC).", "the free atom in HSE06, in our DFT code (1 atoms): 22 s on 8 vCPUs (AMD EPYC).", "the free atom in DD-PBE0, in our DFT code (1 atoms): 24 s on 8 vCPUs (AMD EPYC).", "the guest's own crystal, relaxed in r²SCAN, in our DFT code (1 atoms): 8 s on 8 vCPUs (AMD EPYC).", "the guest's own crystal, relaxed in r²SCAN+rVV10, in our DFT code (1 atoms): 10 s on 8 vCPUs (AMD EPYC).", "the guest's own crystal, relaxed in PBEsol, in our DFT code (1 atoms): 7 s on 8 vCPUs (AMD EPYC)."]}